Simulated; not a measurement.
{"formula": "YAgAu4", "space_group": "P6/mmm", "property": "band gap", "method": {"name": "HSE06, without phonons or spin–orbit coupling", "program": "dft", "known_error": "In our tests HSE06 closed several narrow gaps, of up to 0.3 eV, and an optical one of 0.75 eV. A zero can also be false where the real crystal has a lower symmetry."}, "values": {"band_gap_eV": 0.0, "band_gap_with_spin_orbit_eV": null}, "structure": {"cell": {"a": 4.699, "c": 6.183}, "sites": [["Y", "1a", 0, 0, 0], ["Ag", "1b", 0, 0, 0.5], ["Au", "4h", "1/3", "2/3", 0.2625]], "relaxed_in": "r²SCAN", "starting_structure": "a calculated one from the Alexandria database"}, "ground_state": {"method": "r²SCAN", "program": "dft", "energy_above_hull_meV_per_atom": 74, "band_gap_eV": 0.0, "band_gap_with_spin_orbit_eV": 0.0, "magnetic_order": "none"}, "notes_on_the_results": {"notes": ["HSE06 with spin–orbit coupling wasn't run, since so plain a metal would have no gap with it either."]}, "run_times": {"this_property": ["HSE06 single point with band energies (6 atoms, 180 k-points, bands at 5 k-points): 24 s on 16 vCPUs (AMD EPYC)."]}}